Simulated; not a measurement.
{"formula": "BaCuSF", "space_group": "P4/nmm", "property": "relaxed structure and ground state", "method": {"name": "PBE0", "program": "dft", "in_general": "The crystal is relaxed with density functional theory in a plane-wave PAW code, using PBE0, a hybrid functional with a quarter of exact exchange, with spin. DFT starts from a learned potential's guess (PET-MAD or PET-OMat) where that lies near the starting structure, and from the starting structure too where the guess goes far. A few collinear magnetic orders are tried wherever a moment survives, and the relaxation keeps the starting symmetry unless such an order lowers it. All this is at 0 K, for perfectly ordered crystals, without zero-point energy, spin–orbit coupling, a Hubbard U or long-range dispersion forces. Here r²SCAN relaxes each crystal first and searches its magnetic orders. PBE0 then relaxes it again on a coarser k-mesh, and its energy is corrected to the usual mesh by the change that r²SCAN shows between the two. In HSE06, where we tested it, that leaves an error of about 2 meV per atom in an insulator, and up to 20 in a metal. Where both functionals give a crystal no moments and a gap of over 0.15 eV, and r²SCAN shows that the coarser mesh displaces its structure, that is corrected in the same way.", "caveats": ["PBE0 is meant for wide gaps. In our tests, those that it put under 5 eV were 0.5 eV too wide on average, though ZnO's and AgCl's were a little too narrow."]}, "structure": {"origin_choice": 2, "cell": {"a": 4.113, "c": 9.052}, "sites": [["Ba", "2c", 0.25, 0.25, 0.322], ["Cu", "2a", 0.75, 0.25, 0], ["S", "2c", 0.25, 0.25, 0.854], ["F", "2b", 0.75, 0.25, 0.5]], "relaxed_in": "PBE0", "starting_structure": "a calculated one from the Materials Project", "before_relaxation": {"space_group": "P4/nmm", "origin_choice": 2, "cell": {"a": 4.13, "c": 9.106}, "sites": [["Ba", "2c", 0.25, 0.25, 0.3199], ["Cu", "2a", 0.75, 0.25, 0], ["S", "2c", 0.25, 0.25, 0.8565], ["F", "2b", 0.75, 0.25, 0.5]]}}, "values": {"volume_Å3_per_atom": 19.15, "density_g_per_cm3": 5.46, "formation_energy_eV_per_atom": -2.261, "band_gap_eV": 3.54, "least_direct_gap_eV": 3.54, "magnetic_order": "none"}, "notes_on_the_results": {"notes": ["Relaxed BaCuSF: space group P4/nmm, 8 atoms in the primitive cell, 19.15 Å³ per atom, 5.46 g/cm³", "Neighbours: Ba has 4 F at 2.61 Å and 4 S at 3.32 Å [BaF₄S₄ square antiprism]. Cu has 4 S at 2.44 Å and 4 Cu at 2.91 Å [CuS₄ tetrahedron, angles 107 to 115°]. S has 4 Cu at 2.44 Å and 4 Ba at 3.32 Å. F has 4 Ba at 2.61 Å. The shortest Ba–Cu distance is 3.57 Å.", "Formation energy: −2.261 eV per atom, from bcc Ba (space group Im-3m), fcc Cu (space group Fm-3m), orthorhombic S₈ (space group Fddd) and F₂ molecules.", "Magnetism: no moments.", "r²SCAN had relaxed the crystal to 18.99 Å³ per atom.", "Band gap (PBE0): 3.54 eV, direct, at Γ. On this structure r²SCAN's gap is 1.91 eV, and direct. PBE0 is meant for wide gaps. In our tests, those that it put under 5 eV were 0.5 eV too wide on average, though ZnO's and AgCl's were a little too narrow."]}, "run_times": {"this_calculation": ["r²SCAN single point, 4 runs (8 atoms): from 4 s (36 k-points) to 9 s (64 k-points, spin-polarised) on 4 vCPUs, summing to 27 s.", "r²SCAN relaxation (8 atoms, 64 k-points, 5 steps): 10 s on 4 vCPUs (Intel Xeon 6975P-C).", "PBE0 relaxation (8 atoms, 36 k-points, 5 steps): 39 s on 16 vCPUs (Intel Xeon).", "r²SCAN single point with band energies, 2 runs (8 atoms, 64 k-points): 4 s (bands at 3 k-points) and 9 s (bands at 63 k-points) on 4 vCPUs (AMD EPYC).", "PBE0 single point (8 atoms, 64 k-points): 17 s on 16 vCPUs (Intel Xeon).", "Together these used 18 vCPU-minutes."]}}